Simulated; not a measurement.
{"formula": "Ba3NiTa2O9", "space_group": "P-3m1", "property": "refractive index and optical absorption", "method": {"name": "r²SCAN+U by independent particles, moved to HSE06's gap, without excitons, local fields, phonons or spin–orbit coupling", "program": "dft", "known_error": "We have no test on magnets, and in our tests on 54 other crystals with direct gaps over 1.2 eV, it missed the refractive index measured below the gap by 3% on average."}, "notes": ["In a magnet one shift for all transitions is crude, and those within an ion's own shell, which colour many such crystals, are missing.", "Spin–orbit coupling, which is left out, narrows the band gap by an estimated 0.11 eV, and may move the onsets by as much.", "The onsets share the error of HSE06's gap. In our tests on 44 magnetic insulators of 3d metals, HSE06 missed the measured gap, mostly an edge of absorption, by 0.7 eV on average, and was usually too wide.", "The remaining notes are on the crystal's structure and ground state.", "In our tests on oxides of divalent Mn or Ni, the gap in r²SCAN with a U was mostly too narrow, by up to 1.8 eV.", "With spin–orbit coupling a gap in r²SCAN+U is usually too narrow, so it needn't be nearer the real one than the gap without.", "r²SCAN+U can choose the wrong magnetic order, or give one to a crystal that really has none."], "caution": "Some of these results are doubtful; see the notes after them.", "structure": {"cell": {"a": 5.764, "c": 7.09}, "sites": [["Ba", "1a", 0, 0, 0], ["Ba", "2d", "1/3", "2/3", 0.3387], ["Ni", "1b", 0, 0, 0.5], ["Ta", "2d", "1/3", "2/3", 0.8233], ["O", "3e", 0.5, 0, 0], ["O", "6i", 0.1715, 0.8285, 0.6751]], "relaxed_in": "r²SCAN+U (U = 2.4 eV on Ni)", "starting_structure": "a measured one from the Crystallography Open Database"}, "values": {"refractive_index_at_long_wavelengths": 2.08, "electronic_permittivity": 4.35, "refractive_index_at_589_nm": 2.13, "refractive_index_at_589_nm_by_polarisation": {"across c": 2.13, "along c": 2.12}, "birefringence_at_long_wavelengths": 0.014, "birefringence_at_589_nm": 0.015, "abbe_number": 35, "onset_of_direct_absorption_at_1_per_μm_eV": 5.21, "onset_above_band_gap_eV": 0.27, "onset_of_direct_absorption_at_10_per_μm_eV": 5.45, "direct_absorption_at_589_nm_per_μm": 0, "efficiency_of_an_ideal_solar_cell_0.5_μm_thick_by_direct_absorption_percent": 0.0}, "ground_state": {"method": "r²SCAN+U", "program": "dft", "energy_above_hull_meV_per_atom": 0, "magnetic_order": "antiferromagnetic"}, "notes_on_the_results": {"notes": ["Every transition is moved up by 0.98 eV, which makes the least direct gap 5.16 eV, as in HSE06. The band gap in HSE06 is 4.94 eV, and without phonons nothing is absorbed between the two.", "The transition across r²SCAN+U's least direct gap is weak: its Kane energy 2|p|²/m is 0.13 eV, as a mean over polarisations (0.20 across c and 0.00 along c). The first transition at that point whose mean Kane energy is 1 eV or more lies 0.93 eV higher.", "The polarisations' onsets lie close together: their spread, from where one reaches 1 per μm to where all do, is 0.03 eV.", "Up to 12 eV, the mean ε₂, smoothed, has peaks of 6.2 at 7.2 eV and 5.0 at 10.1 eV.", "The order of its spins splits polarisations that the given structure makes alike, so the spread of the onsets is unsure, and the birefringence may owe something to that order."]}, "run_times": {"this_property": ["HSE06 single point with band energies (30 atoms, 16 k-points, bands at 5 k-points, spin-polarised): 11 min on 16 vCPUs (Intel Xeon).", "r²SCAN+U single point with independent-particle optics, 2 runs (30 atoms, 144 k-points, spin-polarised): 57 s (1 k-point for the optics, 112 empty bands) and 48 min (148 empty bands) on 16 vCPUs (AMD EPYC).", "Together these used 16 vCPU-hours."]}}